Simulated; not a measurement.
{"material": "Ruddlesden–Popper Sr₅Sn₄O₁₃, stress-free", "wanted": "its permittivity, soft modes and gap, as a capacitor's dielectric", "series": ["Ruddlesden–Popper Sr₅M₄O₁₃, stress-free: M changes", "Ruddlesden–Popper Srₙ₊₁SnₙO₃ₙ₊₁, stress-free: n changes", "Ruddlesden–Popper A₅Sn₄O₁₃, stress-free: A changes"], "method": "Plane-wave PAW DFT in VASP 6.6.1 (a patched build, r10), at 0 K and without spin, in a neutral periodic cell, Sr₁₀Sn₈O₂₆. It has a cutoff of 600 eV, mostly the GW potentials, a correction for Pulay stress, and 16 k-points, moved a quarter of a step off Γ. The learned potential PET-MAD searched for distortions from 34 shaken starts, and PBEsol relaxed its lowest 3 minima and went on from the lowest. Each functional relaxed the atoms and the lattice itself, and went on downhill wherever a vibration at Γ was unstable, alone or with a strain, whose stiffness was taken from the learned potential. So only distortions with this cell's period were tried. Force constants are by central differences: along all 129 directions in PBEsol, and along the soft and polar ones (20 in r²SCAN+rVV10 and 20 in the LDA) in the others, with PBEsol's between the rest. Optical permittivities and Born charges are by perturbation theory, which VASP doesn't have for meta-GGAs. So each permittivity that is labelled r²SCAN+rVV10 has that functional's structure and forces, but PBEsol's optical part and Born charges on that structure. For fields of 1 MV/cm, the atoms are relaxed at fixed strain under the field's forces on their zero-field Born charges, with the symmetry that the field leaves. Gaps are on a finer mesh through Γ. A hybrid's is for the r²SCAN+rVV10 structure, as PBEsol's gap there plus the hybrid's change from it on a coarse mesh. The dielectric-dependent hybrid is PBE0 with its share of exact exchange set to 1 over PBEsol's mean optical permittivity there.", "definitions": "Permittivities are relative and at fixed strain, for one domain with classical ions at 0 K, and have no part from moving walls, hopping defects or carriers. a, b and c are the conventional axes of the ideal Ruddlesden–Popper structure, as this cell deforms them. Where it shears them, values along a, b and c are along the three perpendicular directions that lie nearest to them. A mean is a third of the trace. A numerical range is for every force constant being 0.1 eV/Å² stiffer or softer, and a permittivity is given as over a value where a direction that carries a dipole is too flat to resolve. The permittivity between two fields is the change in electric displacement over the change in field, each applied to the relaxed cell. An axis's soft mode is the lowest transverse vibration that gives at least a tenth of the ions' permittivity along it, or else the one that gives most. Where several give about a tenth, a slight change in the forces can change which that is. A negative frequency is an imaginary one. A polar distortion is one that allows a polarisation which the ions on their ideal sites wouldn't, and may be only a dopant's off-centring. Shifts are from the nearest ideal sites, less the anions' mean shift. Their polarisation has no part from the electrons, and includes that of the atoms that move around a dopant or vacancy, which isn't ferroelectricity. Space groups hold within 0.012 Å, and coordinations are Hoppe's effective ones. A cell's framework is the bonds of the cations on Sn's sites, up to 1.3 times each one's mean length. The cell counts as its phase while it keeps most of the ideal framework's bonds, gains few others, and keeps roughly its shape, so it may be tilted, distorted, or rebuilt around a dopant.", "known_errors": ["Against measurements, where the first method is judged by marks that were set beforehand. In these checks alone, a cell with any polar distortion counts as having a 1/ε of 0, since none of the measured crystals is ferroelectric.", "1/ε of zirconates, hafnates, scandates and like perovskites at room temperature, in r²SCAN+rVV10, PBEsol and the LDA: 22 values are off by a mean 10%, 13% and 11%, or with signs −2.5%, −8% and −2.3% (mark 20%). That passes.", "1/ε between undoped oxides or their axes, in r²SCAN+rVV10, PBEsol and the LDA: 20 changes are off by 23%, 24% and 26% of their mean size (mark 50%); the sign is right in 20, 20 and 20 of 20 (mark 80%). That passes. Scored again afterwards, with each polar cell's own permittivity: 20 changes are off by 24%, 26% and 26% of their mean size; the sign is right in 20, 19 and 20 of 20.", "The permittivity in a field has no check against measurements for such oxides.", "Undoped oxides' soft modes at room temperature, in r²SCAN+rVV10, PBEsol and the LDA: 11 values are off by a mean 17%, 27% and 15%, or with signs −14%, −27% and −9% (mark 15%). That misses.", "Undoped oxides' lattice constants at room temperature, in r²SCAN+rVV10, PBEsol and the LDA: 12 values are off by a mean 0.2%, 0.3% and 1.2%, or with signs −0.2%, −0.3% and −1.2% (mark 0.5%). That passes.", "Undoped oxides' optical permittivity, which for the first method is PBEsol's on its structure, in r²SCAN+rVV10, PBEsol and the LDA: 7 values are off by a mean 15%, 16% and 15%, or with signs 15%, 16% and 15% (mark 10%). That misses.", "Undoped oxides' gaps, mostly optical ones, in HSE06, the dielectric-dependent hybrid, r²SCAN+rVV10, PBEsol and the LDA: 18 values are off by a mean 8%, 6%, 29%, 42% and 40%, or with signs −2.6%, 3.0%, −29%, −42% and −40% (mark 10%); 11 changes are off by 38%, 20%, 38%, 48% and 43% of their mean size (mark 50%); the sign is right in 10, 11, 10, 9 and 10 of 11 (mark 80%). That passes.", "A ferroelectric cell's permittivity is that of one frozen domain. So a dopant or strain that makes it more polar can lower it here, and yet raise it at room temperature, by bringing the Curie point nearer. No such permittivity has a check against measurements.", "A finer k-mesh moved a soft mode's force constant by up to 0.1 eV/Å² in rutile, anatase and SrTiO₃, which is about 3% of a permittivity of 100, and 30% of one of 1,000. Equivalent axes can differ by as much. Four cases were repeated whole on finer meshes, which moved their gaps by under 1%.", "In the first 63 repeats in Quantum ESPRESSO, with other potentials, PBEsol's 1/ε differed by a median 3%. Soft crystals differed more: KTaO₃'s permittivity was about 330 here and 2,500 there, and BaO's 109 and 75.", "The learned potential slightly favours polar forms. Of the first 135 cells that were searched again from another seed, two ended lower, by 1 and 4 meV per formula unit. "], "static_permittivity_along_a_b_c": {"r²SCAN+rVV10": [16.8, 16.8, 13.9], "PBEsol": [17.2, 17.2, 15.0], "LDA": [16.2, 16.2, 14.2]}, "mean_static_permittivity": {"r²SCAN+rVV10": 15.8, "PBEsol": 16.5, "LDA": 15.5}, "principal_static_permittivities": {"r²SCAN+rVV10": [13.9, 14.8, 18.8], "PBEsol": [15.0, 15.6, 18.8], "LDA": [14.2, 14.7, 17.7]}, "optical_permittivity_along_a_b_c": {"PBEsol on the r²SCAN+rVV10 structure": [4.29, 4.29, 4.26], "PBEsol": [4.33, 4.33, 4.29], "LDA": [4.24, 4.24, 4.21]}, "along b (the most polarisable axis in PBEsol)": {"static_permittivity's_numerical_range": {"r²SCAN+rVV10": [16.5, 17.1], "PBEsol": [16.9, 17.6], "LDA": [15.9, 16.5]}, "permittivity_between_fields_of_±1_MV_per_cm": {"r²SCAN+rVV10": 16.8, "PBEsol": 17.2, "LDA": 16.2}, "polarisation_gained_in_each_field_uC_per_cm2": {"r²SCAN+rVV10": [1.4, 1.39], "PBEsol": [1.44, 1.43], "LDA": [1.35, 1.34]}, "energy_stored_in_each_field_J_per_cm3": {"r²SCAN+rVV10": [0.7, 0.69], "PBEsol": [0.72, 0.71], "LDA": [0.67, 0.67]}}, "soft_mode_along_a_b_c_per_cm": {"r²SCAN+rVV10": [143, 143, 154], "PBEsol": [144, 144, 150], "LDA": [150, 150, 156]}, "its_share_of_the_ions'_permittivity": {"r²SCAN+rVV10": [0.17, 0.17, 0.22], "PBEsol": [0.14, 0.14, 0.2], "LDA": [0.13, 0.13, 0.17]}, "the_cell's_lowest_and_highest_optical_vibration_per_cm": {"PBEsol": [55, 713]}, "gap_eV": {"r²SCAN+rVV10": 2.89, "PBEsol": 2.18, "LDA": 2.45, "HSE06": 3.86, "dielectric-dependent hybrid": 4.43}, "dielectric-dependent_hybrid's_share_of_exact_exchange": 0.234, "space_group": {"r²SCAN+rVV10": "Cmc2_1, with a polar distortion", "PBEsol": "Cmc2_1, with a polar distortion", "LDA": "Cmc2_1, with a polar distortion"}, "a_b_c_A": {"r²SCAN+rVV10": [4.043, 4.043, 36.8], "PBEsol": [4.054, 4.054, 36.758], "LDA": [4.014, 4.014, 36.42]}, "angles_deg": {"r²SCAN+rVV10": [90.0, 90.0, 89.9], "PBEsol": [90.0, 90.0, 90.1], "LDA": [90.0, 90.0, 90.1]}, "volume_per_formula_unit_A3": {"r²SCAN+rVV10": 300.79, "PBEsol": 302.05, "LDA": 293.36}, "mean_polar_shift_of_Sn_along_a_b_c_A": {"r²SCAN+rVV10": [0.002, -0.002, 0.0], "PBEsol": [0.004, -0.004, 0.0], "LDA": [0.003, -0.003, 0.0]}, "polarisation_of_the_ions'_shifts_by_formal_charges_uC_per_cm2": {"r²SCAN+rVV10": 1.4, "PBEsol": 2.3, "LDA": 2.3}, "mean_angle_at_the_anions_that_join_octahedra_deg": {"r²SCAN+rVV10": 159.2, "PBEsol": 156.7, "LDA": 156.6}, "what_explains_them_in_r²SCAN+rVV10": {"by_element": {"Sr": {"mean_bond_A": 2.654, "shortest_bond_A": 2.423, "coordination": 7.8, "largest_shift_A": 0.16, "mean_PBEsol_born_charge_along_a_b_c_e": [2.48, 2.48, 2.58]}, "Sn": {"mean_bond_A": 2.055, "shortest_bond_A": 2.044, "coordination": 6.0, "largest_shift_A": 0.08, "mean_PBEsol_born_charge_along_a_b_c_e": [4.28, 4.28, 4.04]}, "O": {"largest_shift_A": 0.4, "mean_PBEsol_born_charge_along_a_b_c_e": [-2.27, -2.27, -2.24]}}, "framework's_bonds": {"ideal": 48, "lost": 0, "new": 0}, "valence_edge": {"over_the_mean_potential_at_the_oxygen_cores_eV": 121.71, "elements'_shares": {"O": 0.95}}, "conduction_edge": {"over_the_mean_potential_at_the_oxygen_cores_eV": 124.6, "elements'_shares": {"O": 0.48, "Sn": 0.47, "Sr": 0.06}}}, "a_further_search": "A search three times as long as the first, from another seed, ended no more than 0.5 meV per formula unit lower in PBEsol.", "r²SCAN+rVV10_structure": {"cell_A": [[4.048, 4.048, 0.0], [4.039, -4.039, 0.0], [-2.024, -2.024, -18.4]], "fractional_positions": {"Sr": "0.2066 0.5195 0.4299; 0.1055 0.4747 0.2187; 0.0048 0.5259 0.0000; 0.7233 0.0195 0.4299; 0.2934 0.0195 0.5701; 0.6132 0.9747 0.2187; 0.3945 0.9747 0.7813; 0.4952 0.0259 0.0000; 0.7767 0.5195 0.5701; 0.8868 0.4747 0.7813", "Sn": "0.3344 0.4993 0.6705; 0.4454 0.4998 0.8904; 0.1656 0.9993 0.3295; 0.8361 0.9993 0.6705; 0.0546 0.9998 0.1096; 0.9450 0.9998 0.8904; 0.6639 0.4993 0.3295; 0.5550 0.4998 0.1096", "O": "0.0491 0.2792 0.6585; 0.1093 0.7792 0.6585; 0.1695 0.2829 0.9057; 0.2362 0.7829 0.9057; 0.3291 0.4901 0.5600; 0.3256 0.5117 0.7808; 0.3907 0.2792 0.3415; 0.5632 0.2197 0.6857; 0.2638 0.2829 0.0943; 0.6544 0.2168 0.8752; 0.1709 0.9901 0.4400; 0.7309 0.9901 0.5600; 0.1744 0.0117 0.2192; 0.9552 0.0117 0.7808; 0.9329 0.9866 0.0000; 0.4509 0.7792 0.3415; 0.6225 0.7197 0.6857; 0.3305 0.7829 0.0943; 0.7208 0.7168 0.8752; 0.9368 0.7197 0.3143; 0.8775 0.2197 0.3143; 0.8456 0.7168 0.1248; 0.7792 0.2168 0.1248; 0.7691 0.4901 0.4400; 0.5448 0.5117 0.2192; 0.5671 0.4866 0.0000"}}, "run_times": ["a search with the learned potential PET-MAD, 4 runs (16 to 44 atoms): 47 to 301 s each on 16 vCPUs (AMD EPYC, Intel Xeon).", "PBEsol relaxation in VASP, 10 runs (44 atoms): 864 to 1,414 s each on 32 vCPUs (AMD EPYC, Intel Xeon).", "PBEsol forces on displaced atoms in VASP, 12 runs (44 atoms): 1,070 to 3,061 s each on 32 vCPUs (AMD EPYC, Intel Xeon).", "r²SCAN+rVV10 relaxation in VASP (44 atoms): 3,866 s on 32 vCPUs (Intel Xeon).", "PBEsol permittivity and Born charges by perturbation theory in VASP, 2 runs (44 atoms): 6,727 to 8,423 s each on 32 vCPUs (AMD EPYC, Intel Xeon).", "r²SCAN+rVV10 forces on displaced atoms in VASP, 10 runs (44 atoms): 1,190 to 2,200 s each on 32 vCPUs (AMD EPYC, Intel Xeon).", "r²SCAN+rVV10 relaxation under constant forces in VASP, 2 runs (44 atoms): 2,158 to 2,485 s each on 32 vCPUs (Intel Xeon).", "r²SCAN+rVV10 levels on a fine mesh in VASP (44 atoms): 1,113 s on 32 vCPUs (Intel Xeon).", "PBEsol relaxation under constant forces in VASP, 2 runs (44 atoms): 927 to 1,005 s each on 32 vCPUs (AMD EPYC).", "PBEsol levels on a fine mesh in VASP, 2 runs (44 atoms): 621 to 624 s each on 32 vCPUs (AMD EPYC).", "LDA relaxation in VASP, 2 runs (44 atoms): 612 to 1,207 s each on 32 vCPUs (AMD EPYC).", "LDA forces on displaced atoms in VASP, 3 runs (44 atoms): 980 to 1,050 s each on 32 vCPUs (Intel Xeon).", "LDA permittivity and Born charges by perturbation theory in VASP (44 atoms): 4,714 s on 32 vCPUs (AMD EPYC).", "LDA relaxation under constant forces in VASP, 2 runs (44 atoms): 837 to 1,124 s each on 32 vCPUs (AMD EPYC).", "LDA levels on a fine mesh in VASP (44 atoms): 481 s on 32 vCPUs (AMD EPYC).", "HSE06 single point in VASP, 3 runs (16 to 44 atoms): 338 to 2,542 s each on 32 vCPUs (AMD EPYC, Intel Xeon).", "dielectric-dependent hybrid single point in VASP (44 atoms): 3,306 s on 32 vCPUs (AMD EPYC).", "PBEsol relaxation in VASP, 4 runs (16 to 20 atoms): 122 to 254 s each on 16 vCPUs (AMD EPYC, Intel Xeon).", "PBEsol forces on displaced atoms in VASP, 3 runs (16 to 20 atoms): 356 to 1,072 s each on 16 vCPUs (AMD EPYC).", "r²SCAN+rVV10 relaxation in VASP, 2 runs (16 to 20 atoms): 648 to 925 s each on 16 vCPUs (AMD EPYC).", "PBEsol permittivity and Born charges by perturbation theory in VASP, 2 runs (16 to 20 atoms): 752 to 2,349 s each on 16 vCPUs (AMD EPYC).", "r²SCAN+rVV10 forces on displaced atoms in VASP, 4 runs (16 to 20 atoms): 715 to 982 s each on 16 vCPUs (AMD EPYC).", "LDA relaxation in VASP, 2 runs (16 to 20 atoms): 261 to 299 s each on 16 vCPUs (AMD EPYC).", "LDA forces on displaced atoms in VASP, 3 runs (16 to 20 atoms): 158 to 669 s each on 16 vCPUs (AMD EPYC, Intel Xeon).", "PBEsol levels on a fine mesh in VASP, 2 runs (16 to 20 atoms): 141 to 277 s each on 16 vCPUs (AMD EPYC, Intel Xeon)."]}